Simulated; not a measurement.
{"formula": "ScTi3Ga3", "space_group": "P6_3/m", "property": "electric field gradients and quadrupole couplings", "method": {"name": "r²SCAN", "program": "dft", "known_error": "In our tests on 74 crystals, 83 quadrupole couplings of various elements lay typically 10% from the measured ones, and within 25% four times in five, though small ones can be far off."}, "notes": ["The gradients are for atoms at rest. Vzz is the tensor's principal value of largest size. A coupling is the size of eQVzz/h, for the isotope's tabulated quadrupole moment Q (Stone, IAEA, INDC(NDS)-0833, 2021)."], "caution": "Some of these results are doubtful; see the notes after them.", "structure": {"cell": {"a": 7.875, "c": 4.385}, "sites": [["Sc", "2c", "1/3", "2/3", 0.25], ["Ti", "6h", -0.0007, 0.2232, 0.25], ["Ga", "6h", 0.4537, 0.3806, 0.25]], "relaxed_in": "r²SCAN", "starting_structure": "a calculated one from the Alexandria database"}, "values": {"sites": {"Sc": {"Vzz_1e21_V_per_m2": 1.78, "asymmetry": 0.0, "isotope": "45Sc", "quadrupole_coupling_size_MHz": 9.47, "highest_NQR_line_MHz": 2.03}, "Ti": {"Vzz_1e21_V_per_m2": -2.18, "asymmetry": 0.08, "isotope": "49Ti", "quadrupole_coupling_size_MHz": 13.0, "highest_NQR_line_MHz": 2.79}, "Ga": {"Vzz_1e21_V_per_m2": 5.27, "asymmetry": 0.57, "Vzz_axis": "at right angles to c", "isotope": "69Ga", "quadrupole_coupling_size_MHz": 21.8, "highest_NQR_line_MHz": 11.5}}}, "ground_state": {"method": "r²SCAN", "program": "dft", "energy_above_hull_meV_per_atom": 112, "magnetic_order": "none"}, "notes_on_the_results": {"notes": ["By Löwdin's projections, Ga's p orbital along the axis of Vzz holds 0.79 electrons, and the two across it 0.86 each on average. These counts move charge from anions to cations, so they compare only between sites with like neighbours, and to about 0.03 electron. In our tests an imbalance of under 0.2 electron followed the gradient poorly.", "At Sc and Ti, a coarser mesh of k-points may change the gradient by up to a quarter, or by 0.04 × 10²¹ V/m² where it is small."]}, "run_times": {"this_property": ["r²SCAN single point with electric field gradients, 2 runs (14 atoms): 8 s (960 k-points) and 8 s (539 k-points) on 16 vCPUs (AMD EPYC).", "r²SCAN single point (14 atoms, 539 k-points): 10 s on 16 vCPUs (AMD EPYC).", "Together these used 6.9 vCPU-minutes."]}}